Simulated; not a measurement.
{"formula": "Cu3AsSe4", "space_group": "P-43m", "property": "phonon-limited electrical resistivity", "method": {"name": "Harmonic phonons and their coupling to the electrons by linear response in r²SCAN, without spin–orbit coupling, and then the Boltzmann equation, whose result our own script scales to the converged plasma energy", "program": "dft", "known_error": "In our tests it gave 0.35 to 1.6 times the measured resistivities of 37 compounds, and typically 0.85 times."}, "notes": ["The mesh of phonons stands for a supercell 11 Å wide. The electrons' smearing of 0.4 eV, with which the phonons were calculated, can hide a weak charge-density wave. For the sums over the Fermi surface, the phonons and their coupling were interpolated onto a much denser mesh.", "The wire is a square one along an edge of the cubic cell, whose walls scatter every electron diffusely. Wires in other directions may differ: in our two tests on cubic metals, they gave up to 7% more in NiAl, and about twice as much in ReO₃.", "In our tests on 20 superconductors, λ in r²SCAN was typically 1.5 times the value inferred from experiment."], "values": {"resistivity_300K_microohm_cm": 47, "resistivity_rise_300K_percent_per_K": 0.35, "resistivity_77K_microohm_cm": 8.9, "resistivity_of_8nm_wire_along_best_of_three_axes_300K_microohm_cm": 85, "current_weighted_mean_free_path_300K_nm": 6.1, "drude_lifetime_300K_fs": 13, "electronic_thermal_conductivity_by_wiedemann_franz_300K_W_per_m_K": 16, "plasma_energy_eV": 2.9, "root_mean_square_fermi_speed_1e6_m_per_s": 0.46, "states_of_both_spins_at_fermi_level_per_eV_per_atom": 0.31, "electron_phonon_coupling_lambda": 0.32, "transport_electron_phonon_coupling": 0.35, "phonon_energy_below_which_half_of_the_transport_coupling_lies_meV": 9.9, "phonon_energy_below_which_half_of_the_resistivity_at_77K_lies_meV": 9.0}, "structure": {"cell": {"a": 5.557}, "sites": [["Cu", "3c", 0, 0.5, 0.5], ["As", "1a", 0, 0, 0], ["Se", "4e", 0.258, 0.258, 0.258]], "relaxed_in": "r²SCAN", "starting_structure": "a calculated one from the Open Quantum Materials Database"}, "ground_state": {"method": "r²SCAN", "program": "dft", "energy_above_hull_meV_per_atom": 9, "magnetic_order": "none"}, "notes_on_the_results": {"notes": ["In μΩ cm, the resistivity is 1207 times the transport coupling, λ_tr, over the square of the plasma energy in eV, times 0.97 for how fully 300 K excites the phonons, and times 0.94 for the rest: the current favours the states that scatter least, and the bands change within kT of the Fermi level. The rise with temperature and the value at 77 K are by Ziman's formula, which at 77 K lay 10 to 80% above the full Boltzmann equation in our tests.", "The mean free path isn't scaled to the converged plasma energy, and its convergence with the mesh for the Fermi surface wasn't checked. With an eighth of the points on the mesh for the Fermi surface, the resistivity comes out 5% lower, and the wire's differs by 2%. That is usually mostly the coarser mesh's own error, and no error bar. The full mesh's density of states is within 3% of the converged one. The phonons' own mesh wasn't refined.", "The remaining notes are on the crystal's structure and ground state.", "The crystal lies 9 meV per atom above another structure of this formula, one from the Materials Project in space group I-42m."]}, "run_times": {"this_property": ["r²SCAN single point, 2 runs (8 atoms): 11 s (54 k-points) and 20 s (500 k-points) on 4 vCPUs (Intel Xeon).", "r²SCAN relaxation (8 atoms, 256 k-points, 2 steps): 17 s on 4 vCPUs (Intel Xeon).", "r²SCAN DFPT electron–phonon coupling with its ground state, Boltzmann resistivity and Eliashberg equations (8 atoms, 6×6×6 k-mesh, 2×2×2 q-mesh, 16×16×16 fine k- and q-mesh): 22 min on 16 vCPUs (Intel Xeon).", "Together these used 6.0 vCPU-hours."]}}